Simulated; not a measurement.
{"formula": "Bi3InO6", "space_group": "R-3", "property": "point defect", "of": {"defect": "In vacancy", "site": ["In", "3a", 0, 0, 0]}, "method": {"name": "r²SCAN supercell at one k-point, searched from several starting structures in PBEsol, corrected for its size, and set against HSE06's band edges", "program": "VASP 6.6.1, with our DFT code for the band edges and the permittivity, and pydefect 0.10.1 for the correction", "known_error": "This sort of defect wasn't checked systematically, but donors' levels deeper than 0.1 eV were 0.4 eV from measured ones on average, and anion vacancies' 0.6 eV; formation energies were 0.5 eV off for Schottky and Frenkel pairs, nearly all in halides, and a like calculation of neutral oxygen vacancies was 0.8 eV off."}, "notes": ["The band edges are HSE06's, by our DFT code, 3.4 eV apart. Aligned by the mean electrostatic potential, HSE06's valence-band top lies 0.45 eV below r²SCAN's, and its conduction-band bottom 0.21 eV above r²SCAN's, whose gap is 2.72 eV with the supercell's settings. These values leave out spin–orbit coupling, which narrows the ground state's gap by 0.23 eV. Unless it is said below, a deep level stays put while those edges move, so its depth changes by that edge's shift.", "At a charge of −1 or above, the vacancy's holes can bond the anions around it in many ways. So further starting structures brought those anions together, or moved one towards the empty site. The most promising new structures, if any, were also relaxed in r²SCAN, and count where it finds them clearly lower. A still lower one isn't ruled out.", "The remaining notes are on the crystal's structure and ground state.", "With spin–orbit coupling a gap in r²SCAN is usually too narrow, so it needn't be nearer the real one than the gap without."], "caution": "Some of these results are doubtful; see the notes after them.", "values": {"stable_charges": null, "transition_levels": null, "formation_energy_with_fermi_level_at_valence_band_top_eV": null, "formation_energy_with_fermi_level_in_mid_gap_eV": null}, "structure": {"cell": {"a": 10.327, "c": 10.749}, "sites": [["Bi", "18f", 0.05, 0.2571, 0.2031], ["In", "3a", 0, 0, 0], ["In", "3b", 0, 0, 0.5], ["O", "18f", 0.0202, 0.1725, 0.8715], ["O", "18f", 0.0562, 0.2017, 0.3936]], "relaxed_in": "r²SCAN", "starting_structure": "a calculated one from the Alexandria database"}, "ground_state": {"method": "r²SCAN", "program": "our DFT code", "energy_above_hull_meV_per_atom": 59, "magnetic_order": "none"}, "notes_on_the_results": {"notes": ["Charges from +3 to −3 were calculated, in a supercell of 60 atoms whose images lie 10.3 Å apart. There, at one mean-value k-point, away from Γ, VASP relaxed 32 defect structures with PBEsol, and then, with r²SCAN, the best at each charge that the defect held. A relaxation stops, often at its first step in the second functional, once it is predicted to gain under 4 meV more in the first or 8 meV in the second, and that gain is counted. One that runs out of steps may have up to 50 meV left. The size correction (after Kumagai and Oba) uses a static permittivity of 15 to 28 by axis. Of two sites it is on the one that is lowest at a charge of −3, by 1.22 eV in PBEsol. Its other charges were started only there, and on another site its levels may differ.", "The defect's levels aren't settled, since at a charge of +2 the whole cell rearranged. Started from the same rearrangement, the perfect supercell gains nothing that matters in PBEsol, so the rearrangement is the defect's own, and reaches too far for this cell.", "The study goes on without counting those runs of the defect, so none of the numbers below is settled. That leaves no calculated state at a charge of +2, though one there may be stable. It may lie far lower, so any formation energy below may be far too high, and any charge beyond those that were calculated is a guess. As the Fermi level rises through the gap, the defect's charge goes from +1 to −1, then −3. (+1/−1) lies 0.80 eV above the valence-band top and 2.58 eV below the conduction-band bottom. It takes more than one electron at once (negative U), and there the charge 0 lies 0.58 eV higher. (−1/−3) isn't settled: at a charge of −2, the search for a trapped hole found only one that has at most a quarter of its orbital on any one atom, and whose depth this method can't give. Such a carrier can still be a small polaron that one atom shares with its neighbours. By r²SCAN or r²SCAN+rVV10, with the self-interaction taken out, most that we examined had over two thirds of their orbital on seven atoms. Whatever that state's energy, the charges −1 and −3 cross 1.16 eV above the valence-band top and 2.23 eV below the conduction-band bottom. The charge of −1 may not be stable at all, since the state at a charge of −2 may lie lower.", "At a charge of −3, its 6 nearest O (at first 2.18 Å away) move about 0.25 Å outwards. At a charge of −1, its 6 nearest O (at first 2.18 Å away) move by 0.1 to 0.4 Å outwards. At a charge of +1, its 6 nearest O (at first 2.18 Å away) move by 0.1 to 0.5 Å outwards.", "Formation energy, not settled: 0.18 eV with the Fermi level in mid-gap (1.34 eV at the valence-band top and −4.89 eV at the conduction-band bottom), under the conditions of growth that favour the defect most, with a chemical potential, counted from the element at 0 K, of −2.98 eV for In, in equilibrium with O₂ gas at 1000 K and 1 bar and solid In₂O₃ from the Materials Project. Under the conditions that favour it least, it costs 1.56 eV more. Where the energy is below zero, the defect would form until it had moved the Fermi level. These energies put the crystal 59 meV per atom above its competing phases of other formulas, so it is taken as level with them, which narrows the chemical potentials' range or fixes them.", "These further numbers aren't settled. A state at a charge of +2 isn't counted, since the whole cell rearranged. A state at a charge of −2 isn't counted, since a carrier might trap itself more deeply. If they are counted, then by r²SCAN's own states, at +3, +2, +1, 0, −1, −2 and −3, (+2/+1) lies 0.42 eV above the valence-band top, and the metastable (−2/−3) lies 0.74 eV above the valence-band top. A carrier in a wide orbital is counted from its band edge there, and moves with it from r²SCAN to HSE06. The energy of a hole in a wide orbital depends on the cell. At its one k-point, the perfect crystal's highest filled level lies 0.02 eV below the valence-band top. At a charge of −2 the search for a trapped hole found one that is bound by 1.23 eV, but only 21% of it lies on its leading atom. The distortion that traps the hole costs 0.59 eV, so that its light would peak at 1.57 eV.", "The remaining notes are on the crystal's structure and ground state.", "Without spin–orbit coupling, a wide gap in r²SCAN of an oxide of Bi is typically within about 10% of the measured edge of absorption."]}, "run_times": {"this_property": ["Our DFT code, r²SCAN single point (20 atoms, 54 k-points): 14 s on 4 vCPUs (Intel Xeon Platinum 8488C).", "Our DFT code, HSE06 single point with band energies (20 atoms, 54 k-points, bands at 3 k-points): 2.9 min on 16 vCPUs (AMD EPYC).", "Our DFT code, r²SCAN single point with band energies (20 atoms, 81 k-points, bands at 4 k-points): 11 s on 4 vCPUs (Intel Xeon 6975P-C).", "Our DFT code, r²SCAN DFPT Γ-point phonons, permittivity and Born charges with their ground state (20 atoms, 54 k-points, further k-points of its own for the field's response): 74 s on 16 vCPUs (AMD EPYC).", "pydefect, finite-size charge corrections, 45 runs: 2 to 6 s each on 4 vCPUs, summing to 2.0 min.", "Its runs, timed or not, include those on the perfect crystal, and any on an element, but not those behind its hull of competing phases."]}}